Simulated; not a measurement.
{"formula": "Ba2PdS3", "space_group": "Immm", "property": "lattice thermal conductivity", "of": {"temperature_K": 300}, "method": {"name": "harmonic phonons by finite displacements in r²SCAN+rVV10", "program": "Our DFT code for the forces and phonopy 4.13 for the interpolation, with our own scripts for the force constants and sums", "known_error": "In our tests of r²SCAN, 11 of 136 crystals with a measured structure had an imaginary mode, and in 7 crystals whose lowest mode was at 20i to 73i cm⁻¹, VASP's lay within 9 cm⁻¹ of it."}, "notes": ["The electrons are smeared by 0.15 eV, which weakens any anomaly that comes from the Fermi surface.", "In a metal an imaginary mode can depend on the functional: in our test on a compound without moments, one of about 70i cm⁻¹ in r²SCAN was a real 75 in PBEsol.", "The k-points can move a metal's low modes far: in our tests a denser mesh raised one by half in one metal, and made a large imaginary one real in another.", "Wavevectors q are in the reciprocal axes of the conventional cell."], "caution": "Some of these results are doubtful; see the notes after them.", "values": {"conductivity_W_per_m_K": null}, "structure": {"cell": {"a": 4.353, "b": 4.743, "c": 15.556}, "sites": [["Ba", "4i", 0, 0, 0.3553], ["Pd", "2a", 0, 0, 0], ["S", "2d", 0.5, 0, 0.5], ["S", "4i", 0, 0, 0.1542]], "relaxed_in": "r²SCAN+rVV10", "starting_structure": "a calculated one from the Open Quantum Materials Database"}, "ground_state": {"method": "r²SCAN+rVV10", "program": "our DFT code", "energy_above_hull_meV_per_atom": 51, "magnetic_order": "none"}, "notes_on_the_results": {"notes": ["No conductivity was calculated, since the Boltzmann equation needs every phonon to be real.", "The imaginary modes weren't calculated again with more k-points, although too few can make one where the bands are steep.", "There are imaginary modes at 5 of the 5 wavevectors that were calculated. The lowest calculated mode is 87i cm⁻¹ at q = (0, 1/2, 1/2). It has 81% of its kinetic energy on S and 19% on Ba, and moves the atoms mostly along c. S moves furthest. So the crystal, as calculated, would distort at 0 K, unless zero-point motion prevents it. Heat can make such a structure stable, which harmonic phonons can't show."]}, "run_times": {"this_property": ["Our DFT code, r²SCAN+rVV10 single point (6 atoms, 576 k-points): 21 s on 4 vCPUs (AMD EPYC).", "Our DFT code, r²SCAN+rVV10 single point, 32 runs: from 12 s (6 atoms, 576 k-points) to 34 s (12 atoms, 288 k-points) on 16 vCPUs, summing to 13 min.", "phonopy, phonon spectrum and thermal properties from given force constants (6 atoms): 1 s on 4 vCPUs (Intel Xeon).", "phonopy, phonon density of states from given force constants (6 atoms): 1 s on 4 vCPUs (Intel Xeon).", "Together these used 3.4 vCPU-hours."]}}